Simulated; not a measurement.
{"formula": "LaS2", "space_group": "Pnma", "property": "elastic stiffness", "method": {"name": "r²SCAN, from the stresses under strains of about 1% with the atoms relaxed, at 0 K", "program": "dft", "known_error": "In our tests of r²SCAN on semiconductors and insulators without moments, the bulk modulus was typically 6% from the measured one (167 crystals), and the shear modulus 4%, mostly too high (57)."}, "notes": ["The constants are the independent ones, in Voigt's notation, with x along a and y in the plane of a and b.", "The first three moduli are a polycrystal's, as Hill's means of Reuss's and Voigt's bounds, and they give the sound speeds and the Debye temperature. The hydrostatic bulk modulus is a single crystal's, in the limit of zero pressure. The minimum conductivity is Cahill's estimate of what vibrations alone would carry in the same solid fully disordered, at high temperature, and isn't the crystal's.", "An elastically stable crystal can still have unstable vibrations."], "values": {"bulk_modulus_GPa": 71.3, "shear_modulus_GPa": 40.7, "young_modulus_GPa": 103, "poisson_ratio": 0.26, "elastically_stable": true, "elastic_constants_GPa": {"C11": 132, "C12": 41.4, "C13": 37.6, "C22": 145, "C23": 47.1, "C33": 116, "C44": 33.9, "C55": 48.2, "C66": 35.1}, "density_g_per_cm3": 4.82, "hydrostatic_bulk_modulus_GPa": 70.9, "bulk_modulus_bounds_GPa": [70.9, 71.6], "shear_modulus_bounds_GPa": [40.2, 41.2], "universal_anisotropy_index": 0.14, "bulk_over_shear_modulus": 1.75, "young_moduli_along_x_y_z_GPa": [114, 120, 95.9], "linear_compressibilities_along_x_y_z_per_TPa": [4.85, 3.72, 5.54], "longitudinal_sound_speed_km_per_s": 5.1, "transverse_sound_speed_km_per_s": 2.91, "mean_sound_speed_km_per_s": 3.23, "debye_temperature_K": 337, "minimum_lattice_thermal_conductivity_W_per_m_K": 0.74}, "measured": ["Measured on LaS2 (phase not stated): density 4.77 g/cm³ (pycnometry).", "Measured on LaS2 (tetragonal): density 4.9 g/cm³."], "structure": {"cell": {"a": 8.183, "b": 16.423, "c": 4.165}, "sites": [["La", "8d", 0.13, 0.1117, 0.216], ["S", "4c", 0.0995, 0.25, 0.6592], ["S", "4c", 0.3939, 0.25, 0.143], ["S", "8d", 0.1255, 0.5672, 0.2378]], "relaxed_in": "r²SCAN", "starting_structure": "a measured one from the Crystallography Open Database"}, "ground_state": {"method": "r²SCAN", "program": "dft", "energy_above_hull_meV_per_atom": 0, "magnetic_order": "none"}, "notes_on_the_results": {"notes": ["The remaining notes are on the crystal's structure and ground state.", "At its size, the gap in r²SCAN is typically 20 to 40% too narrow, by our tests, and can be under half the real one."]}, "run_times": {"this_property": ["r²SCAN relaxation in a fixed cell for the elastic constants, 7 runs (24 atoms, 96 k-points): from 27 s (3 steps) to 74 s (5 steps) on 16 vCPUs (AMD EPYC), summing to 5.9 min."]}}